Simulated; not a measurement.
{"formula": "IrAsTe4", "space_group": "P2/m", "property": "relaxed structure and formation energy", "method": {"name": "r²SCAN+rVV10", "program": "dft", "known_error": "On layered crystals in our tests, it missed measured formation enthalpies by 0.08 eV per atom and volumes by 1.9% on average. Its competing phases and elements may have used any of our builds. Put on one zero, their energies agreed within 0.13 meV per atom in nine of ten, but about one magnetic run in fifty ended in another state."}, "notes": ["A learned potential took the relaxation's first steps, and DFT finished it. No distortion of lower symmetry was looked for, except any that an order of spins or orbitals brings, so the crystal may be unstable against one.", "The values with spin–orbit coupling rest on a further run, with no atom moved. All the others leave it out.", "The hull is built from a list of measured and predicted phases of these elements, in the same method. Most of those were relaxed by a learned potential and then loosely by DFT, which in a few left the potential's cell as it was.", "In our tests the cohesive energies of 22 transition metals missed by 0.4 eV per atom on average, and a compound carries its elements' errors in proportion.", "The states at the Fermi level are averaged over about 0.1 eV.", "A label such as Te1 counts that element's sites, in the structure's order.", "The formation energy is relative to fcc Ir, grey As and trigonal Te.", "Our list of phases has no other structure of this formula, so none was compared."], "structure": {"cell": {"a": 5.519, "b": 3.996, "c": 7.005, "beta": 91.43}, "sites": [["Ir", "1a", 0, 0, 0], ["As", "1f", 0, 0.5, 0.5], ["Te", "2m", 0.2743, 0, 0.315], ["Te", "2n", 0.2613, 0.5, 0.8556]], "relaxed_in": "r²SCAN+rVV10", "before_relaxation": {"source": "a calculated one from the Open Quantum Materials Database", "space_group": "P2/m", "cell": {"a": 5.546, "b": 4.038, "c": 7.069, "beta": 90.91}, "sites": [["Ir", "1a", 0, 0, 0], ["As", "1f", 0, 0.5, 0.5], ["Te", "2m", 0.2751, 0, 0.3116], ["Te", "2n", 0.2619, 0.5, 0.8552]]}}, "values": {"formation_energy_eV_per_atom": -0.158, "energy_above_hull_meV_per_atom": 99, "cohesive_energy_eV_per_atom": 3.6, "band_gap_eV": 0.0, "states_at_fermi_level_per_eV_per_atom": 0.44, "unenhanced_sommerfeld_coefficient_mJ_per_K2_per_mol_of_atoms": 1.04, "density_g_per_cm3": 8.36, "volume_Å3_per_atom": 25.74, "magnetic_order": "none", "formation_energy_with_spin_orbit_eV_per_atom": -0.152, "band_gap_with_spin_orbit_eV": 0.0, "states_at_fermi_level_with_spin_orbit_per_eV_per_atom": 0.43, "dimensions_of_bonding": 2, "is_polar": false, "nearest_neighbours_Å": {"Ir–Te": 2.64, "As–Te": 2.84}, "neighbours": {"Ir": "6 Te (2 at 2.64 and 4 at 2.68 Å) [IrTe₆ octahedron, angles 83 to 97°]", "As": "6 Te (4 at 2.84 and 2 at 2.85 Å)", "Te1": "1 Ir at 2.64 Å and 2 As at 2.84 Å", "Te2": "2 Ir at 2.68 Å and 1 As at 2.85 Å"}, "shortest_distances_of_other_pairs_Å": {"Ir–Ir": 4.0}, "lowest_mixture_of_other_formulas": [{"formula": "IrAsTe", "space_group": "P2_13", "share_of_atoms": 0.5, "formation_energy_eV_per_atom": -0.514, "structure_is_from": "the Materials Project"}, {"formula": "Te", "share_of_atoms": 0.5}], "energy_above_that_mixture_meV_per_atom": 99}, "notes_on_the_results": {"notes": ["The strongest bonds, judged by their lengths, form layers, and the shortest contact between those is Te–Te at 3.28 Å.", "No lower state came from starting with parallel or opposed spins."]}, "run_times": {"relaxation_and_ground_state": ["The learned potential PET-MAD, first guess at the structure, which DFT may not use (6 atoms): 11 s on 4 vCPUs (Intel Xeon).", "r²SCAN+rVV10 single point, 8 runs (6 atoms): from 7 s (200 k-points, light settings) to 23 s (60 k-points, spin-polarised) on 4 vCPUs, summing to 97 s.", "r²SCAN+rVV10 single point, 5 runs (12 atoms, spin-polarised, light settings): from 5 s to 10 s (both of those: 100 k-points) on 16 vCPUs, summing to 36 s.", "r²SCAN+rVV10 relaxation, 2 runs (6 atoms): 11 s (576 k-points, 6 steps) and 15 s (240 k-points, 8 steps) on 16 vCPUs (AMD EPYC).", "r²SCAN+rVV10 single point with band energies (6 atoms, 280 k-points, bands at 395 k-points): 9 s on 16 vCPUs (AMD EPYC).", "r²SCAN+rVV10 single point with density of states (6 atoms, 128 k-points, 1,024-point k-mesh for the density of states): 6 s on 16 vCPUs (AMD EPYC).", "r²SCAN+rVV10+SOC single point with density of states (6 atoms, 128 k-points, 1,024-point k-mesh for the density of states): 31 s on 16 vCPUs (AMD EPYC).", "Together these used 36 vCPU-minutes."]}}